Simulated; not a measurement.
{"formula": "AgIO3", "space_group": "Pbca", "property": "orbital make-up of the electronic states", "method": {"name": "r²SCAN+rVV10, with Löwdin's projections of the states", "program": "our DFT code", "known_error": "In our tests on 61 crystals, our DFT code and VASP agreed within 0.05 eV on a centre and 1 point on a share nine times in ten, but another choice of orbitals often changes a share by 10 to 60% of itself, and typically moves a centre by 0.1 eV, or by 0.3 for an early metal's d and 0.7 for a metal's p."}, "notes": ["Our DFT code projects the states on free atoms' orbitals, made orthogonal by Löwdin's method, and our own script averages over energy, so counts and shares are approximate.", "A shell's centre is the mean energy of the middle 80% of its filled states, over all its element's atoms, and its marks are the means around their 10% and 90% points. Its count includes its share of the bonds, so a formally empty shell has one too.", "What a shell has below the lowest energy that is counted, as in the 2s bands of N, O and F, is left out, so its count can be short.", "Energies are from the valence-band top, and states are counted down to −12 eV. A shell may have gaps between its marks, so its centre is a mean and needn't be a level. Weight in a distant band can pull a mark far out, and the centre too.", "The shares of the highest filled and the lowest empty state are means over any states that are degenerate with them. Those within 0.3 eV can differ, since a flatter band nearby can outweigh that state.", "These states are calculated without spin–orbit coupling, which would split I 5p.", "The remaining notes are on the crystal's structure and ground state.", "r²SCAN+rVV10 puts Cu's and Ag's filled d levels too high, so such a compound's gap is typically 0.8 to 1.5 eV too narrow, and can close."], "caution": "Some of these results are doubtful; see the notes after them.", "structure": {"cell": {"a": 5.694, "b": 5.985, "c": 17.158}, "sites": [["Ag", "8c", 0.0228, 0.21, 0.0373], ["I", "8c", 0.0089, 0.1841, 0.3347], ["O", "8c", 0.1352, 0.0914, 0.428], ["O", "8c", 0.1554, 0.5846, 0.6198], ["O", "8c", 0.2538, 0.1625, 0.7921]], "relaxed_in": "r²SCAN+rVV10", "starting_structure": "a calculated one from the Materials Project"}, "values": {"filled_shells": {"Ag 4d": {"electrons_per_atom": 9.9, "centre_eV": -1.61, "lower_mark_eV": -3.4, "upper_mark_eV": -0.4}, "I 5p": {"electrons_per_atom": 2.2, "centre_eV": -5.76, "lower_mark_eV": -7.2, "upper_mark_eV": -2.2}, "O 2p": {"electrons_per_atom": 4.9, "centre_eV": -3.28, "lower_mark_eV": -6.5, "upper_mark_eV": -0.9}}, "shares_within_0.3_eV_of_the_valence_band_top_percent": {"Ag 4d": 56, "O 2p": 39, "I 5p": 2, "the rest": 3}, "shares_within_0.3_eV_of_the_conduction_band_bottom_percent": {"I 5p": 33, "O 2p": 19, "Ag 4d": 3, "the rest": 45}, "shares_of_the_highest_filled_state_percent": {"Ag 4d": 58, "O 2p": 39, "I 5p": 1, "the rest": 2}, "shares_of_the_lowest_empty_state_percent": {"I 5p": 33, "O 2p": 18, "Ag 4d": 4, "the rest": 44}}, "ground_state": {"method": "r²SCAN+rVV10", "program": "our DFT code", "energy_above_hull_meV_per_atom": 0, "magnetic_order": "none"}, "notes_on_the_results": {"notes": ["The rest of the states lies in shells that aren't named, such as most elements' outer s, or in no orbital, as between the atoms. At the conduction-band bottom it is so large that the named shells are a poor description. Most metals' empty p shells aren't projected on, so their neighbours' counts and shares take in part of that weight."]}, "run_times": {"this_property": ["Our DFT code, r²SCAN+rVV10 single point with density of states (40 atoms, 75 k-points, 400-point k-mesh for the density of states): 7.9 min on 16 vCPUs (Intel Xeon)."]}}